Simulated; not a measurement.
{"series": "On β-Si₃N₄(0001) with 6.0 F and 6.0 NH per nm², Si(CH₃)₃L hands one L to one Si atom, and leaves with one of the surface's halogen atoms", "what_changes": "the ligand L", "about": "These values are gathered from the members' own records, and the series may have further members that aren't given here. A pair of members is compared in the methods that have both. The methods disagree on it if two put it in opposite orders, each by more than any stated margin, and it's otherwise too close to tell if one is within that margin. Signs are counted likewise. A percentage is null where the mean size is within the margin. Agreement between methods doesn't show that they're right.", "quantities": [{"quantity": "the barrier from the lowest earlier minimum on the surface to the saddle, in eV", "methods_and_checks": ["A model of a step in thermal atomic layer etching. Materials and reagents are varied systematically, so this pair needn't be a known or workable etch. A star marks what is bound to the surface. Each gas is the one written molecule, though some would condense or form dimers, as those of Al and Ga do strongly. Plane-wave PAW DFT on slabs in the DFT code, with no zero-point terms. A learned potential proposed the structures, r²SCAN+rVV10 converged them, and any other method is a single point on those. This sort missed our check against the temperatures at which chlorosilanes begin to exchange Cl for F on fluoride powders, which tests only an order. Over 14 cases, the path's highest point over the free reagent in r²SCAN+rVV10 put 16 of 22 like pairs (73%) in the measured order, where the mark was 75% and chance gives 50%. No other reagent or sort of surface was tested. Si(CH₃)₄, which doesn't react, lay above SiCl₄ on 5 of the 5 fluorides that have both values, where the mark was 5 of 6. No single step's measured barrier was found. RPBE has no dispersion term, so can put a state that dispersion binds, as it does a large adsorbed molecule, far too high. The methods' agreement is therefore also counted without it. A value “on a cluster” is a hybrid's on the slab, corrected to the named method on a cluster that is cut from it, and so isn't independent of that hybrid's. A search with twice the effort and another seed led DFT to a highest saddle or a product over 0.1 eV lower in 8 of 28 repeated cases (by up to 1.19 eV), and to another sort of outcome in 3. On bare oxides alone, it found a lower one in 4 of 7. "], "members": [{"member": "CH₃", "note": "F* + Si(CH₃)₄ → CH₃* + SiF(CH₃)₃. Si goes to a terminal F of the same Si atom. Its own record lists a doubt.", "r²SCAN+rVV10": 3.46, "CCSD(T) on a cluster": 3.62, "HSE06-D3(BJ)": 3.52, "rev-vdW-DF2": 3.32, "RPBE": 3.91, "ωB97M-V": 3.44}, {"member": "Cl", "note": "F* + SiCl(CH₃)₃ → Cl* + SiF(CH₃)₃. Si goes to a terminal F of the same Si atom. Its own record lists a doubt.", "r²SCAN+rVV10": 2.45, "CCSD(T) on a cluster": 2.55, "HSE06-D3(BJ)": 2.46, "rev-vdW-DF2": 2.37, "RPBE": 3.02, "ωB97M-V": 2.4}, {"member": "NMe₂", "note": "F* + Si(CH₃)₃(NMe₂) → NMe₂* + SiF(CH₃)₃. NMe₂ is dimethylamide. Si goes to a terminal F of the same Si atom. Its own record lists a doubt.", "r²SCAN+rVV10": 2.19, "CCSD(T) on a cluster": 2.2, "HSE06-D3(BJ)": 2.29, "rev-vdW-DF2": 2.17, "RPBE": 3.25, "ωB97M-V": 2.11}], "agreement": {"margin": 0.03, "all methods but CCSD(T) on a cluster and RPBE": {"on_each_member's_sign": {"agree": 3, "disagree": 0}, "on_each_pair's_order": {"agree": 3, "disagree": 0}}, "all methods": {"on_each_member's_sign": {"agree": 3, "disagree": 0}, "on_each_pair's_order": {"agree": 2, "disagree": 1}}, "HSE06-D3(BJ) against r²SCAN+rVV10": {"on_each_member's_sign": {"agree": 3, "disagree": 0}, "on_each_pair's_order": {"agree": 3, "disagree": 0}, "mean_difference": 0.0567, "mean_absolute_difference_as_percent_of_the_mean_size": 2.1, "mean_absolute_difference_in_changes_between_members_as_percent_of_their_mean_size": 7.1}, "rev-vdW-DF2 against r²SCAN+rVV10": {"on_each_member's_sign": {"agree": 3, "disagree": 0}, "on_each_pair's_order": {"agree": 3, "disagree": 0}, "mean_difference": -0.08, "mean_absolute_difference_as_percent_of_the_mean_size": 3.0, "mean_absolute_difference_in_changes_between_members_as_percent_of_their_mean_size": 9.4}, "ωB97M-V against r²SCAN+rVV10": {"on_each_member's_sign": {"agree": 3, "disagree": 0}, "on_each_pair's_order": {"agree": 3, "disagree": 0}, "mean_difference": -0.05, "mean_absolute_difference_as_percent_of_the_mean_size": 1.9, "mean_absolute_difference_in_changes_between_members_as_percent_of_their_mean_size": 4.7}, "CCSD(T) on a cluster against r²SCAN+rVV10": {"on_each_member's_sign": {"agree": 3, "disagree": 0}, "on_each_pair's_order": {"agree": 3, "disagree": 0}, "mean_difference": 0.09, "mean_absolute_difference_as_percent_of_the_mean_size": 3.3, "mean_absolute_difference_in_changes_between_members_as_percent_of_their_mean_size": 11.8}, "RPBE against r²SCAN+rVV10": {"on_each_member's_sign": {"agree": 3, "disagree": 0}, "on_each_pair's_order": {"agree": 2, "disagree": 1}, "mean_difference": 0.693, "mean_absolute_difference_as_percent_of_the_mean_size": 25.7, "mean_absolute_difference_in_changes_between_members_as_percent_of_their_mean_size": 48.0}}}, {"quantity": "the largest rise on the whole way from the reactants to the products, any desorption included, in eV", "methods_and_checks": ["A model of a step in thermal atomic layer etching. Materials and reagents are varied systematically, so this pair needn't be a known or workable etch. A star marks what is bound to the surface. Each gas is the one written molecule, though some would condense or form dimers, as those of Al and Ga do strongly. Plane-wave PAW DFT on slabs in the DFT code, with no zero-point terms. A learned potential proposed the structures, r²SCAN+rVV10 converged them, and any other method is a single point on those. This sort missed our check against the temperatures at which chlorosilanes begin to exchange Cl for F on fluoride powders, which tests only an order. Over 14 cases, the path's highest point over the free reagent in r²SCAN+rVV10 put 16 of 22 like pairs (73%) in the measured order, where the mark was 75% and chance gives 50%. No other reagent or sort of surface was tested. Si(CH₃)₄, which doesn't react, lay above SiCl₄ on 5 of the 5 fluorides that have both values, where the mark was 5 of 6. No single step's measured barrier was found. RPBE has no dispersion term, so can put a state that dispersion binds, as it does a large adsorbed molecule, far too high. The methods' agreement is therefore also counted without it. A value “on a cluster” is a hybrid's on the slab, corrected to the named method on a cluster that is cut from it, and so isn't independent of that hybrid's. A search with twice the effort and another seed led DFT to a highest saddle or a product over 0.1 eV lower in 8 of 28 repeated cases (by up to 1.19 eV), and to another sort of outcome in 3. On bare oxides alone, it found a lower one in 4 of 7. "], "members": [{"member": "CH₃", "note": "F* + Si(CH₃)₄ → CH₃* + SiF(CH₃)₃. Si goes to a terminal F of the same Si atom. Its own record lists a doubt.", "r²SCAN+rVV10": 3.46, "CCSD(T) on a cluster": 3.62, "HSE06-D3(BJ)": 3.52, "rev-vdW-DF2": 3.32, "RPBE": 4.18, "ωB97M-V": 3.44}, {"member": "Cl", "note": "F* + SiCl(CH₃)₃ → Cl* + SiF(CH₃)₃. Si goes to a terminal F of the same Si atom. Its own record lists a doubt.", "r²SCAN+rVV10": 2.45, "CCSD(T) on a cluster": 2.55, "HSE06-D3(BJ)": 2.46, "rev-vdW-DF2": 2.37, "RPBE": 3.25, "ωB97M-V": 2.4}, {"member": "NMe₂", "note": "F* + Si(CH₃)₃(NMe₂) → NMe₂* + SiF(CH₃)₃. NMe₂ is dimethylamide. Si goes to a terminal F of the same Si atom. Its own record lists a doubt.", "r²SCAN+rVV10": 2.19, "CCSD(T) on a cluster": 2.2, "HSE06-D3(BJ)": 2.29, "rev-vdW-DF2": 2.17, "RPBE": 3.63, "ωB97M-V": 2.11}], "agreement": {"margin": 0.03, "all methods but CCSD(T) on a cluster and RPBE": {"on_each_member's_sign": {"agree": 3, "disagree": 0}, "on_each_pair's_order": {"agree": 3, "disagree": 0}}, "all methods": {"on_each_member's_sign": {"agree": 3, "disagree": 0}, "on_each_pair's_order": {"agree": 2, "disagree": 1}}, "HSE06-D3(BJ) against r²SCAN+rVV10": {"on_each_member's_sign": {"agree": 3, "disagree": 0}, "on_each_pair's_order": {"agree": 3, "disagree": 0}, "mean_difference": 0.0567, "mean_absolute_difference_as_percent_of_the_mean_size": 2.1, "mean_absolute_difference_in_changes_between_members_as_percent_of_their_mean_size": 7.1}, "rev-vdW-DF2 against r²SCAN+rVV10": {"on_each_member's_sign": {"agree": 3, "disagree": 0}, "on_each_pair's_order": {"agree": 3, "disagree": 0}, "mean_difference": -0.08, "mean_absolute_difference_as_percent_of_the_mean_size": 3.0, "mean_absolute_difference_in_changes_between_members_as_percent_of_their_mean_size": 9.4}, "ωB97M-V against r²SCAN+rVV10": {"on_each_member's_sign": {"agree": 3, "disagree": 0}, "on_each_pair's_order": {"agree": 3, "disagree": 0}, "mean_difference": -0.05, "mean_absolute_difference_as_percent_of_the_mean_size": 1.9, "mean_absolute_difference_in_changes_between_members_as_percent_of_their_mean_size": 4.7}, "CCSD(T) on a cluster against r²SCAN+rVV10": {"on_each_member's_sign": {"agree": 3, "disagree": 0}, "on_each_pair's_order": {"agree": 3, "disagree": 0}, "mean_difference": 0.09, "mean_absolute_difference_as_percent_of_the_mean_size": 3.3, "mean_absolute_difference_in_changes_between_members_as_percent_of_their_mean_size": 11.8}, "RPBE against r²SCAN+rVV10": {"on_each_member's_sign": {"agree": 3, "disagree": 0}, "on_each_pair's_order": {"agree": 2, "disagree": 1}, "mean_difference": 0.987, "mean_absolute_difference_as_percent_of_the_mean_size": 36.5, "mean_absolute_difference_in_changes_between_members_as_percent_of_their_mean_size": 56.7}}}, {"quantity": "the saddle's energy from the gas, in eV", "methods_and_checks": ["A model of a step in thermal atomic layer etching. Materials and reagents are varied systematically, so this pair needn't be a known or workable etch. A star marks what is bound to the surface. Each gas is the one written molecule, though some would condense or form dimers, as those of Al and Ga do strongly. Plane-wave PAW DFT on slabs in the DFT code, with no zero-point terms. A learned potential proposed the structures, r²SCAN+rVV10 converged them, and any other method is a single point on those. This sort missed our check against the temperatures at which chlorosilanes begin to exchange Cl for F on fluoride powders, which tests only an order. Over 14 cases, the path's highest point over the free reagent in r²SCAN+rVV10 put 16 of 22 like pairs (73%) in the measured order, where the mark was 75% and chance gives 50%. No other reagent or sort of surface was tested. Si(CH₃)₄, which doesn't react, lay above SiCl₄ on 5 of the 5 fluorides that have both values, where the mark was 5 of 6. No single step's measured barrier was found. RPBE has no dispersion term, so can put a state that dispersion binds, as it does a large adsorbed molecule, far too high. The methods' agreement is therefore also counted without it. A value “on a cluster” is a hybrid's on the slab, corrected to the named method on a cluster that is cut from it, and so isn't independent of that hybrid's. A search with twice the effort and another seed led DFT to a highest saddle or a product over 0.1 eV lower in 8 of 28 repeated cases (by up to 1.19 eV), and to another sort of outcome in 3. On bare oxides alone, it found a lower one in 4 of 7. "], "members": [{"member": "CH₃", "note": "F* + Si(CH₃)₄ → CH₃* + SiF(CH₃)₃. Si goes to a terminal F of the same Si atom. Its own record lists a doubt.", "r²SCAN+rVV10": 3.09, "CCSD(T) on a cluster": 3.21, "HSE06-D3(BJ)": 3.09, "rev-vdW-DF2": 3.01, "RPBE": 4.18, "ωB97M-V": 3.03}, {"member": "Cl", "note": "F* + SiCl(CH₃)₃ → Cl* + SiF(CH₃)₃. Si goes to a terminal F of the same Si atom. Its own record lists a doubt.", "r²SCAN+rVV10": 1.99, "CCSD(T) on a cluster": 2.06, "HSE06-D3(BJ)": 1.94, "rev-vdW-DF2": 1.98, "RPBE": 3.25, "ωB97M-V": 1.91}, {"member": "NMe₂", "note": "F* + Si(CH₃)₃(NMe₂) → NMe₂* + SiF(CH₃)₃. NMe₂ is dimethylamide. Si goes to a terminal F of the same Si atom. Its own record lists a doubt.", "r²SCAN+rVV10": 1.67, "CCSD(T) on a cluster": 1.64, "HSE06-D3(BJ)": 1.72, "rev-vdW-DF2": 1.73, "RPBE": 3.63, "ωB97M-V": 1.55}], "agreement": {"margin": 0.03, "all methods but CCSD(T) on a cluster and RPBE": {"on_each_member's_sign": {"agree": 3, "disagree": 0}, "on_each_pair's_order": {"agree": 3, "disagree": 0}}, "all methods": {"on_each_member's_sign": {"agree": 3, "disagree": 0}, "on_each_pair's_order": {"agree": 2, "disagree": 1}}, "HSE06-D3(BJ) against r²SCAN+rVV10": {"on_each_member's_sign": {"agree": 3, "disagree": 0}, "on_each_pair's_order": {"agree": 3, "disagree": 0}, "mean_difference": 0.0, "mean_absolute_difference_as_percent_of_the_mean_size": 1.5, "mean_absolute_difference_in_changes_between_members_as_percent_of_their_mean_size": 7.0}, "rev-vdW-DF2 against r²SCAN+rVV10": {"on_each_member's_sign": {"agree": 3, "disagree": 0}, "on_each_pair's_order": {"agree": 3, "disagree": 0}, "mean_difference": -0.01, "mean_absolute_difference_as_percent_of_the_mean_size": 2.2, "mean_absolute_difference_in_changes_between_members_as_percent_of_their_mean_size": 9.9}, "ωB97M-V against r²SCAN+rVV10": {"on_each_member's_sign": {"agree": 3, "disagree": 0}, "on_each_pair's_order": {"agree": 3, "disagree": 0}, "mean_difference": -0.0867, "mean_absolute_difference_as_percent_of_the_mean_size": 3.9, "mean_absolute_difference_in_changes_between_members_as_percent_of_their_mean_size": 4.2}, "CCSD(T) on a cluster against r²SCAN+rVV10": {"on_each_member's_sign": {"agree": 3, "disagree": 0}, "on_each_pair's_order": {"agree": 3, "disagree": 0}, "mean_difference": 0.0533, "mean_absolute_difference_as_percent_of_the_mean_size": 3.3, "mean_absolute_difference_in_changes_between_members_as_percent_of_their_mean_size": 10.6}, "RPBE against r²SCAN+rVV10": {"on_each_member's_sign": {"agree": 3, "disagree": 0}, "on_each_pair's_order": {"agree": 2, "disagree": 1}, "mean_difference": 1.44, "mean_absolute_difference_as_percent_of_the_mean_size": 63.9, "mean_absolute_difference_in_changes_between_members_as_percent_of_their_mean_size": 61.3}}}, {"quantity": "the adsorption energy, in eV", "methods_and_checks": ["A model of a step in thermal atomic layer etching. Materials and reagents are varied systematically, so this pair needn't be a known or workable etch. A star marks what is bound to the surface. Each gas is the one written molecule, though some would condense or form dimers, as those of Al and Ga do strongly. Plane-wave PAW DFT on slabs in the DFT code, with no zero-point terms. A learned potential proposed the structures, r²SCAN+rVV10 converged them, and any other method is a single point on those. This sort missed our check against the temperatures at which chlorosilanes begin to exchange Cl for F on fluoride powders, which tests only an order. Over 14 cases, the path's highest point over the free reagent in r²SCAN+rVV10 put 16 of 22 like pairs (73%) in the measured order, where the mark was 75% and chance gives 50%. No other reagent or sort of surface was tested. Si(CH₃)₄, which doesn't react, lay above SiCl₄ on 5 of the 5 fluorides that have both values, where the mark was 5 of 6. No single step's measured barrier was found. RPBE has no dispersion term, so can put a state that dispersion binds, as it does a large adsorbed molecule, far too high. The methods' agreement is therefore also counted without it. A value “on a cluster” is a hybrid's on the slab, corrected to the named method on a cluster that is cut from it, and so isn't independent of that hybrid's. A search with twice the effort and another seed led DFT to a highest saddle or a product over 0.1 eV lower in 8 of 28 repeated cases (by up to 1.19 eV), and to another sort of outcome in 3. On bare oxides alone, it found a lower one in 4 of 7. "], "members": [{"member": "CH₃", "note": "F* + Si(CH₃)₄ → CH₃* + SiF(CH₃)₃. Its own record lists a doubt.", "r²SCAN+rVV10": -0.37, "CCSD(T) on a cluster": -0.4, "HSE06-D3(BJ)": -0.43, "rev-vdW-DF2": -0.31, "RPBE": 0.27, "ωB97M-V": -0.4}, {"member": "Cl", "note": "F* + SiCl(CH₃)₃ → Cl* + SiF(CH₃)₃. Its own record lists a doubt.", "r²SCAN+rVV10": -0.46, "CCSD(T) on a cluster": -0.49, "HSE06-D3(BJ)": -0.52, "rev-vdW-DF2": -0.39, "RPBE": 0.23, "ωB97M-V": -0.49}, {"member": "NMe₂", "note": "F* + Si(CH₃)₃(NMe₂) → NMe₂* + SiF(CH₃)₃. NMe₂ is dimethylamide. Its own record lists a doubt.", "r²SCAN+rVV10": -0.52, "CCSD(T) on a cluster": -0.56, "HSE06-D3(BJ)": -0.57, "rev-vdW-DF2": -0.43, "RPBE": 0.38, "ωB97M-V": -0.57}], "agreement": {"margin": 0.03, "all methods but CCSD(T) on a cluster and RPBE": {"on_each_member's_sign": {"agree": 3, "disagree": 0}, "on_each_pair's_order": {"agree": 3, "disagree": 0}}, "all methods": {"on_each_member's_sign": {"agree": 0, "disagree": 3}, "on_each_pair's_order": {"agree": 1, "disagree": 2}}, "HSE06-D3(BJ) against r²SCAN+rVV10": {"on_each_member's_sign": {"agree": 3, "disagree": 0}, "on_each_pair's_order": {"agree": 3, "disagree": 0}, "mean_difference": -0.0567, "mean_absolute_difference_as_percent_of_the_mean_size": 12.6, "mean_absolute_difference_in_changes_between_members_as_percent_of_their_mean_size": 6.7}, "rev-vdW-DF2 against r²SCAN+rVV10": {"on_each_member's_sign": {"agree": 3, "disagree": 0}, "on_each_pair's_order": {"agree": 3, "disagree": 0}, "mean_difference": 0.0733, "mean_absolute_difference_as_percent_of_the_mean_size": 16.3, "mean_absolute_difference_in_changes_between_members_as_percent_of_their_mean_size": 20.0}, "ωB97M-V against r²SCAN+rVV10": {"on_each_member's_sign": {"agree": 3, "disagree": 0}, "on_each_pair's_order": {"agree": 3, "disagree": 0}, "mean_difference": -0.0367, "mean_absolute_difference_as_percent_of_the_mean_size": 8.1, "mean_absolute_difference_in_changes_between_members_as_percent_of_their_mean_size": 13.3}, "CCSD(T) on a cluster against r²SCAN+rVV10": {"on_each_member's_sign": {"agree": 3, "disagree": 0}, "on_each_pair's_order": {"agree": 3, "disagree": 0}, "mean_difference": -0.0333, "mean_absolute_difference_as_percent_of_the_mean_size": 7.4, "mean_absolute_difference_in_changes_between_members_as_percent_of_their_mean_size": 6.7}, "RPBE against r²SCAN+rVV10": {"on_each_member's_sign": {"agree": 0, "disagree": 3}, "on_each_pair's_order": {"agree": 1, "disagree": 2}, "mean_difference": 0.743, "mean_absolute_difference_as_percent_of_the_mean_size": 165.2, "mean_absolute_difference_in_changes_between_members_as_percent_of_their_mean_size": 173.3}}}, {"quantity": "the reaction energy, in eV", "methods_and_checks": ["A model of a step in thermal atomic layer etching. Materials and reagents are varied systematically, so this pair needn't be a known or workable etch. A star marks what is bound to the surface. Each gas is the one written molecule, though some would condense or form dimers, as those of Al and Ga do strongly. Plane-wave PAW DFT on slabs in the DFT code, with no zero-point terms. A learned potential proposed the structures, r²SCAN+rVV10 converged them, and any other method is a single point on those. This sort missed our check against the temperatures at which chlorosilanes begin to exchange Cl for F on fluoride powders, which tests only an order. Over 14 cases, the path's highest point over the free reagent in r²SCAN+rVV10 put 16 of 22 like pairs (73%) in the measured order, where the mark was 75% and chance gives 50%. No other reagent or sort of surface was tested. Si(CH₃)₄, which doesn't react, lay above SiCl₄ on 5 of the 5 fluorides that have both values, where the mark was 5 of 6. No single step's measured barrier was found. RPBE has no dispersion term, so can put a state that dispersion binds, as it does a large adsorbed molecule, far too high. The methods' agreement is therefore also counted without it. A value “on a cluster” is a hybrid's on the slab, corrected to the named method on a cluster that is cut from it, and so isn't independent of that hybrid's. A search with twice the effort and another seed led DFT to a highest saddle or a product over 0.1 eV lower in 8 of 28 repeated cases (by up to 1.19 eV), and to another sort of outcome in 3. On bare oxides alone, it found a lower one in 4 of 7. "], "members": [{"member": "CH₃", "note": "F* + Si(CH₃)₄ → CH₃* + SiF(CH₃)₃. Its own record lists a doubt.", "r²SCAN+rVV10": 0.09, "CCSD(T) on a cluster": 0.07, "HSE06-D3(BJ)": 0.03, "rev-vdW-DF2": 0.05, "RPBE": 0.2, "ωB97M-V": 0.04}, {"member": "Cl", "note": "F* + SiCl(CH₃)₃ → Cl* + SiF(CH₃)₃. Its own record lists a doubt.", "r²SCAN+rVV10": 0.26, "CCSD(T) on a cluster": 0.24, "HSE06-D3(BJ)": 0.18, "rev-vdW-DF2": 0.23, "RPBE": 0.35, "ωB97M-V": 0.22}, {"member": "NMe₂", "note": "F* + Si(CH₃)₃(NMe₂) → NMe₂* + SiF(CH₃)₃. NMe₂ is dimethylamide. Its own record lists a doubt.", "r²SCAN+rVV10": -0.13, "CCSD(T) on a cluster": -0.17, "HSE06-D3(BJ)": -0.17, "rev-vdW-DF2": -0.1, "RPBE": 0.32, "ωB97M-V": -0.19}], "agreement": {"margin": 0.03, "all methods but CCSD(T) on a cluster and RPBE": {"on_each_member's_sign": {"agree": 2, "disagree": 0, "too_close_to_tell": 1}, "on_each_pair's_order": {"agree": 3, "disagree": 0}}, "all methods": {"on_each_member's_sign": {"agree": 1, "disagree": 1, "too_close_to_tell": 1}, "on_each_pair's_order": {"agree": 1, "disagree": 1, "too_close_to_tell": 1}}, "HSE06-D3(BJ) against r²SCAN+rVV10": {"on_each_member's_sign": {"agree": 2, "disagree": 0, "too_close_to_tell": 1}, "on_each_pair's_order": {"agree": 3, "disagree": 0}, "mean_difference": -0.06, "mean_absolute_difference_as_percent_of_the_mean_size": 37.5, "mean_absolute_difference_in_changes_between_members_as_percent_of_their_mean_size": 10.3}, "rev-vdW-DF2 against r²SCAN+rVV10": {"on_each_member's_sign": {"agree": 3, "disagree": 0}, "on_each_pair's_order": {"agree": 3, "disagree": 0}, "mean_difference": -0.0133, "mean_absolute_difference_as_percent_of_the_mean_size": 20.8, "mean_absolute_difference_in_changes_between_members_as_percent_of_their_mean_size": 17.9}, "ωB97M-V against r²SCAN+rVV10": {"on_each_member's_sign": {"agree": 3, "disagree": 0}, "on_each_pair's_order": {"agree": 3, "disagree": 0}, "mean_difference": -0.05, "mean_absolute_difference_as_percent_of_the_mean_size": 31.2, "mean_absolute_difference_in_changes_between_members_as_percent_of_their_mean_size": 5.1}, "CCSD(T) on a cluster against r²SCAN+rVV10": {"on_each_member's_sign": {"agree": 3, "disagree": 0}, "on_each_pair's_order": {"agree": 3, "disagree": 0}, "mean_difference": -0.0267, "mean_absolute_difference_as_percent_of_the_mean_size": 16.7, "mean_absolute_difference_in_changes_between_members_as_percent_of_their_mean_size": 5.1}, "RPBE against r²SCAN+rVV10": {"on_each_member's_sign": {"agree": 2, "disagree": 1}, "on_each_pair's_order": {"agree": 1, "disagree": 1, "too_close_to_tell": 1}, "mean_difference": 0.217, "mean_absolute_difference_as_percent_of_the_mean_size": 135.4, "mean_absolute_difference_in_changes_between_members_as_percent_of_their_mean_size": 92.3}}}]}